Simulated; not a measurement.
{"material": "amorphous Sb₁₇Ge₁₃Te₅₉Se₁₁", "family": "selector and phase-change alloys", "design": {"base": "Te", "second": "Se", "second_percent": 11, "third": "Ge", "third_percent": 13, "fourth": "Sb", "fourth_percent": 17}, "nominal_atomic_percent": {"Ge": 13.0, "Sb": 17.0, "Se": 11.0, "Te": 59.0}, "method": "One cell of this glass, which learned potentials quenched from the melt and DFT then relaxed. One cell's values scatter about the glass's. The melts were cooled under a load, which was chosen to bring six trial glasses near their measured densities. So fast a quench leaves more disorder than a real glass has, and the composition may really crystallise or unmix. VASP then calculated the cells in r²SCAN+rVV10 at one k-point, without spin. A learned potential proposes how the ions follow a strain or a field, and directions in which it slides are pinned. That can leave one cell's modulus a fifth too high. The moduli are Voigt's averages, an upper bound. Neighbours are counted within 0.4 Å of the sum of their covalent radii but not across four-membered rings, and their means are over the atoms. The mean bond length averages each kind of bond's median. The formation energy is from the elements' crystals and molecules, with no correction. The electrons' responses are plain r²SCAN's. The spectrum is of independent electrons on a finer mesh, with the empty bands raised by HSE06's shift. Tauc's line is fitted where α is 100,000 to 400,000 per cm. The index is at 1550 nm, from that spectrum alone. The index leaves out the defects' absorption, below the Tauc gap or under 0.25 eV in r²SCAN. A nearly gapless cell's index can be a fifth from the others'.", "check_against_measurements": {"summary": "Against measurements on chalcogenide films and glasses, this method's mean error, and its root-mean-square error in a change, were: density 3% low and 4% (32 cases, and 1 with no value); Young's modulus 14% low and 20% (32 cases); index 7% high and 11% (18 cases); dielectric constant κ 4% high and 24% (8 cases, and 2 with no value); Tauc gap 22% low and 29% (27 cases). Over amorphous materials of all sorts, they were 1% high and 2% for 50 bond lengths, and 1% high and 13% for 53 coordination numbers. Between like materials the Tauc gap did no better than predicting no change. There were too few cases to judge dielectric constant κ. No formation energy or thermal conductivity was compared.", "properties": {"density": {"bar": "met", "least_change_taken_as_resolved": "10%"}, "Young's modulus": {"bar": "missed, with an error in a change of 20%, against a bar of 13% and 44% for predicting no change", "least_change_taken_as_resolved": "22%"}, "refractive index": {"bar": "missed, with an error in a change of 11%, against a bar of 3.5% and 22% for predicting no change", "least_change_taken_as_resolved": "13%"}, "mean bond length": {"bar": "missed, with an error in a change of 2.7% among films, against a bar of 2% and 22% for predicting no change", "least_change_taken_as_resolved": "4%"}, "mean coordination number": {"bar": "missed, with an error in a change of 13% (15% among films), against a bar of 10% and 69% for predicting no change", "least_change_taken_as_resolved": "17%"}}, "failed": {"Tauc gap, between like materials": "an error in a change of 29%, against a bar of 9% and 24% for predicting no change"}}, "atoms_in_the_cell": {"Ge": 13, "Sb": 18, "Se": 11, "Te": 60}, "density_g_per_cm3": 5.48, "youngs_modulus_gpa": 21.336, "mean_coordination": 2.647, "mean_bond_length_angstrom": 2.748, "formation_energy_ev_per_atom": 0.008, "static_dielectric_constant": 31.214, "refractive_index": 4.356, "tauc_gap_ev": 0.787, "bulk_modulus_gpa": 16.818, "shear_modulus_gpa": 8.279, "electronic_dielectric_constant": 15.342, "hse06_gap_between_levels_at_gamma_ev": 0.819, "failures": [], "structure_from_the_learned_potential": {"cubic_cell_side_angstrom": 15.026, "positions_angstrom": {"Ge": [[11.378, 13.159, 2.77], [5.786, 9.886, 6.898], [6.927, 5.321, 13.965], [11.333, 5.881, 1.941], [12.732, 9.715, 3.679], [6.934, 6.939, 5.392], [6.976, 9.362, 13.814], [3.976, 7.833, 14.954], [9.795, 10.777, 8.477], [4.09, 4.523, 7.218], [9.628, 3.442, 11.159], [3.003, 2.305, 6.813], [0.036, 10.453, 0.482]], "Sb": [[14.987, 3.606, 1.857], [2.631, 9.962, 9.457], [6.763, 11.393, 10.226], [7.539, 4.482, 8.64], [10.398, 6.376, 5.771], [3.023, 12.679, 12.479], [13.291, 12.497, 7.777], [7.651, 0.857, 13.519], [5.219, 0.46, 10.373], [2.071, 12.652, 3.238], [13.873, 13.919, 13.828], [3.567, 3.939, 0.366], [11.396, 2.719, 4.509], [10.414, 12.802, 12.025], [14.917, 0.579, 4.668], [1.399, 4.781, 12.007], [7.392, 2.4, 3.11], [0.452, 7.368, 2.805]], "Se": [[9.727, 3.931, 6.283], [4.27, 11.673, 6.611], [4.978, 4.729, 9.398], [1.759, 9.464, 1.987], [8.637, 5.581, 10.807], [8.188, 2.129, 9.855], [8.977, 9.886, 10.493], [6.414, 11.473, 12.875], [5.45, 8.702, 4.878], [13.475, 1.488, 2.653], [11.658, 14.125, 4.911]], "Te": [[2.403, 9.529, 12.275], [6.561, 0.956, 7.324], [9.11, 15.006, 5.909], [9.106, 13.609, 14.678], [9.892, 3.093, 2.062], [7.885, 14.015, 10.606], [9.531, 9.031, 14.023], [7.881, 14.695, 3.487], [12.08, 3.295, 10.1], [9.546, 11.354, 2.44], [11.333, 14.891, 0.781], [8.699, 6.709, 3.493], [12.428, 9.129, 10.699], [12.518, 11.467, 13.682], [0.608, 13.877, 11.406], [14.616, 11.543, 10.173], [5.714, 7.388, 12.685], [12.842, 4.288, 0.189], [0.112, 2.337, 12.627], [11.91, 1.78, 7.703], [7.806, 11.542, 6.911], [4.07, 0.253, 13.03], [1.118, 12.814, 6.104], [4.887, 12.37, 3.633], [10.753, 13.174, 8.892], [1.273, 1.746, 0.043], [1.12, 7.734, 10.304], [12.882, 5.14, 4.214], [13.323, 8.24, 13.231], [12.556, 8.384, 1.466], [5.429, 12.387, 0.896], [6.031, 1.481, 0.797], [11.988, 0.059, 11.907], [10.476, 10.278, 4.862], [11.784, 9.377, 7.578], [1.543, 5.922, 0.112], [0.764, 3.072, 5.674], [13.777, 11.946, 2.697], [9.473, 6.27, 14.309], [4.543, 0.773, 5.362], [2.84, 6.183, 3.883], [5.148, 8.596, 9.05], [3.991, 13.015, 9.697], [14.131, 0.187, 8.173], [9.705, 2.823, 13.716], [12.114, 6.496, 9.762], [2.252, 0.467, 3.087], [8.214, 7.406, 7.582], [14.451, 8.623, 5.32], [5.638, 6.044, 1.292], [5.896, 4.559, 5.375], [13.044, 5.533, 12.366], [14.487, 6.192, 8.196], [2.432, 6.501, 6.626], [1.518, 12.712, 0.173], [5.97, 9.65, 1.208], [2.058, 10.198, 6.023], [4.134, 3.947, 12.62], [0.917, 3.761, 9.3], [2.487, 1.26, 9.159]]}}, "structure_relaxed_by_dft": {"cubic_cell_side_angstrom": 15.231, "positions_angstrom": {"Ge": [[11.38, 13.714, 2.84], [5.792, 9.855, 6.969], [7.266, 5.292, 13.972], [11.389, 5.792, 2.02], [12.622, 10.082, 3.81], [6.876, 6.81, 5.423], [7.126, 9.287, 14.153], [4.073, 7.632, 13.841], [9.849, 10.395, 8.635], [4.007, 4.519, 7.321], [9.917, 3.325, 11.134], [2.859, 2.29, 7.051], [14.985, 11.414, 1.072]], "Sb": [[0.11, 4.072, 1.805], [2.723, 10.109, 9.505], [6.918, 11.255, 10.542], [7.623, 4.122, 8.647], [10.383, 5.968, 5.984], [3.425, 12.937, 12.659], [13.787, 12.321, 8.008], [7.95, 1.207, 13.807], [4.864, 0.903, 10.711], [2.241, 13.063, 3.239], [14.022, 14.176, 13.882], [3.923, 4.111, 0.413], [11.906, 2.58, 4.462], [10.445, 12.71, 11.881], [15.195, 0.616, 4.634], [1.393, 4.875, 12.217], [8.052, 3.328, 3.5], [15.174, 7.681, 2.953]], "Se": [[9.467, 3.465, 5.89], [4.395, 11.75, 6.748], [5.106, 4.634, 9.439], [1.238, 9.732, 1.832], [8.939, 5.422, 10.601], [8.412, 1.879, 10.096], [9.073, 9.679, 10.735], [7.036, 11.472, 13.224], [5.577, 8.737, 4.886], [13.805, 1.662, 2.669], [11.367, 14.931, 4.844]], "Te": [[2.614, 9.607, 12.449], [6.317, 1.044, 7.691], [8.522, 15.161, 6.235], [9.315, 14.008, 14.756], [10.466, 3.109, 2.037], [8.052, 13.86, 10.936], [9.447, 8.98, 15.218], [7.588, 0.529, 3.688], [12.328, 3.097, 10.038], [9.535, 11.934, 2.565], [11.602, 15.119, 0.63], [8.901, 6.86, 3.723], [12.749, 9.187, 10.621], [13.248, 11.429, 14.363], [0.83, 13.857, 11.69], [14.822, 11.491, 10.584], [6.472, 7.464, 12.415], [13.257, 4.921, 0.164], [0.07, 2.449, 12.901], [11.84, 1.284, 7.926], [7.813, 11.469, 7.326], [3.978, 0.377, 13.376], [1.18, 13.101, 6.693], [4.994, 12.475, 3.267], [10.961, 12.752, 8.98], [1.244, 2.015, 0.11], [1.333, 7.852, 10.46], [12.938, 5.392, 4.412], [13.42, 8.111, 13.159], [12.498, 8.766, 1.623], [5.477, 12.247, 0.583], [6.634, 2.084, 0.869], [12.196, 14.938, 11.89], [10.378, 10.719, 4.968], [11.605, 8.989, 7.356], [1.855, 6.093, 0.487], [0.598, 3.045, 5.983], [13.779, 12.46, 3.28], [9.771, 6.26, 14.545], [4.42, 0.823, 5.552], [2.478, 6.43, 3.752], [5.052, 8.508, 9.043], [4.392, 13.402, 9.997], [14.233, 15.127, 8.234], [10.215, 2.948, 13.707], [12.531, 6.584, 9.533], [2.391, 0.71, 3.165], [7.988, 7.104, 7.721], [14.47, 9.018, 5.407], [5.945, 6.153, 0.977], [5.565, 4.519, 5.184], [13.3, 5.521, 12.055], [15.218, 6.498, 8.046], [2.644, 6.727, 6.637], [1.624, 13.115, 0.469], [5.147, 9.312, 0.692], [2.119, 10.54, 6.147], [4.17, 4.079, 12.801], [1.067, 4.061, 9.465], [2.281, 1.295, 9.476]]}}, "run_times": ["melt and quench on a learned NEP in LAMMPS, and an anneal on PET-MAD-S 1.6, 6 runs (98 to 102 atoms): 694 to 1,109 s each on 4 vCPUs (AMD EPYC, Intel Xeon).", "r²SCAN+rVV10 relaxation in VASP, 6 runs (98 to 102 atoms): 505 to 1,825 s each on 16 vCPUs (AMD EPYC, Intel Xeon).", "r²SCAN response to a field in VASP, 3 runs (98 to 102 atoms): 2,154 to 6,569 s each on 16 vCPUs (AMD EPYC).", "r²SCAN+rVV10 force constants in VASP, 3 runs (98 to 102 atoms): 633 to 697 s each on 16 vCPUs (AMD EPYC).", "r²SCAN+rVV10 elastic constants in VASP, 6 runs (98 to 102 atoms): 862 to 1,360 s each on 16 vCPUs (AMD EPYC, Intel Xeon).", "HSE06 levels in VASP, 4 runs (98 to 102 atoms): 172 to 281 s each on 16 vCPUs (AMD EPYC).", "r²SCAN optical spectrum in VASP, 4 runs (98 to 102 atoms): 492 to 925 s each on 16 vCPUs (AMD EPYC).", "r²SCAN response to a field in VASP, with no result: 92 s on 16 vCPUs (AMD EPYC)."]}